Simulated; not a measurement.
{"formula": "VMnRuPt", "space_group": "Pmmm", "property": "relaxed structure and formation energy", "method": {"name": "r²SCAN", "program": "dft", "known_error": "On magnetic metals in our tests, it missed measured formation enthalpies by 0.08 eV per atom and volumes by 2% on average. Its competing phases and elements may have used any of our builds. Put on one zero, their energies agreed within 0.13 meV per atom in nine of ten, but about one magnetic run in fifty ended in another state."}, "notes": ["A learned potential took the relaxation's first steps, and DFT finished it. No distortion of lower symmetry was looked for, except any that an order of spins or orbitals brings, so the crystal may be unstable against one.", "The values with spin–orbit coupling rest on a further run, with no atom moved and the spins started along c. All the others leave it out.", "The hull is built from a list of measured and predicted phases of these elements, in the same method. Most of those were relaxed by a learned potential and then loosely by DFT, which in a few left the potential's cell as it was.", "In our tests the cohesive energies of 22 transition metals missed by 0.4 eV per atom on average, and a compound carries its elements' errors in proportion.", "The states at the Fermi level are averaged over about 0.1 eV.", "Our list of phases has no other structure of this formula, so none was compared.", "r²SCAN can give a metal moments that are too large, or that the real one lacks, and can choose the wrong order."], "values": {"formation_energy_eV_per_atom": -0.407, "energy_above_hull_meV_per_atom": 137, "cohesive_energy_eV_per_atom": 5.38, "band_gap_eV": 0.0, "states_at_fermi_level_per_eV_per_atom": 1.04, "unenhanced_sommerfeld_coefficient_mJ_per_K2_per_mol_of_atoms": 2.44, "density_g_per_cm3": 11.91, "volume_Å3_per_atom": 14.01, "magnetic_order": "ferrimagnetic", "kind_of_order_is_decided_in_this_method": true, "net_moment_μB_per_formula_unit": 3.0, "formation_energy_with_spin_orbit_eV_per_atom": -0.405, "band_gap_with_spin_orbit_eV": 0.0, "states_at_fermi_level_with_spin_orbit_per_eV_per_atom": 1.05, "dimensions_of_bonding": 3, "is_polar": false, "nearest_neighbours_Å": {"Mn–Pt": 2.62, "V–Ru": 2.62}, "neighbours": {"V": "4 Ru at 2.62 Å, 4 Pt at 2.70 Å and 4 Mn at 2.82 Å [cuboctahedron]", "Mn": "4 Pt at 2.62 Å, 4 Ru at 2.70 Å and 4 V at 2.82 Å [cuboctahedron]", "Ru": "4 V at 2.62 Å, 4 Mn at 2.70 Å and 4 Pt at 2.82 Å [cuboctahedron]", "Pt": "4 Mn at 2.62 Å, 4 V at 2.70 Å and 4 Ru at 2.82 Å [cuboctahedron]"}, "shortest_distances_of_other_pairs_Å": {"V–V": 3.53, "Mn–Mn": 3.53, "Ru–Ru": 3.53, "Pt–Pt": 3.53}, "lowest_mixture_of_other_formulas": [{"formula": "MnPt", "space_group": "P4/mmm", "share_of_atoms": 0.5, "formation_energy_eV_per_atom": -0.76, "structure_is_from": "the Materials Project"}, {"formula": "V5Ru3", "space_group": "Cmmm", "share_of_atoms": 0.25, "formation_energy_eV_per_atom": -0.367, "structure_is_from": "Alexandria"}, {"formula": "V3Ru5", "space_group": "Pbam", "share_of_atoms": 0.25, "formation_energy_eV_per_atom": -0.29, "structure_is_by_analogy": true}], "energy_above_that_mixture_meV_per_atom": 137}, "structure": {"cell": {"a": 3.534, "b": 3.873, "c": 4.095}, "sites": [["V", "1a", 0, 0, 0], ["Mn", "1g", 0, 0.5, 0.5], ["Ru", "1f", 0.5, 0.5, 0], ["Pt", "1d", 0.5, 0, 0.5]], "relaxed_in": "r²SCAN", "before_relaxation": {"source": "a calculated one from the Alexandria database", "space_group": "Pmmm", "cell": {"a": 3.669, "b": 3.798, "c": 3.94}, "sites": [["V", "1a", 0, 0, 0], ["Mn", "1g", 0, 0.5, 0.5], ["Ru", "1f", 0.5, 0.5, 0], ["Pt", "1d", 0.5, 0, 0.5]]}}, "notes_on_the_results": {"notes": ["The formation energy is relative to bcc V, antiferromagnetic δ-Mn (lower in r²SCAN than its usual form), hcp Ru and fcc Pt."]}, "run_times": {"relaxation_and_ground_state": ["The learned potential PET-OMat, first guess at the structure, which DFT may not use (4 atoms): 10 s on 4 vCPUs (AMD EPYC).", "r²SCAN single point, 2 runs (spin-polarised): 11 s (4 atoms, 144 k-points) and 2.5 min (8 atoms, 280 k-points, light settings) on 4 vCPUs (AMD EPYC).", "r²SCAN relaxation, 3 runs (spin-polarised): from 18 s (4 atoms, 686 k-points, 8 steps) to 33 s (4 atoms, 3,696 k-points, 6 steps) on 16 vCPUs (AMD EPYC), summing to 71 s.", "r²SCAN single point, 14 runs (spin-polarised, light settings): from 8 s (4 atoms, 640 k-points) to 23 s (8 atoms, 320 k-points) on 4 vCPUs (AMD EPYC), summing to 3.1 min.", "r²SCAN single point, 2 runs (8 atoms, spin-polarised): 12 s (7×7×7 k-mesh, light settings) and 23 s (810 k-points) on 16 vCPUs (AMD EPYC).", "r²SCAN single point with band energies (4 atoms, 3,696 k-points, bands at 576 k-points, spin-polarised): 17 s on 16 vCPUs (AMD EPYC).", "r²SCAN single point with density of states (4 atoms, 2,662 k-points, spin-polarised): 14 s on 16 vCPUs (AMD EPYC).", "r²SCAN+SOC single point with density of states (4 atoms, 2,662 k-points): 39 s on 16 vCPUs (AMD EPYC).", "Together these used 71 vCPU-minutes."]}}